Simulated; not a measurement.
{"material": "amorphous Ca₀.₆La₀.₄O₁.₂ on 4H-SiC", "family": "amorphous insulators on GaN and silicon carbide", "design": {"channel": "4H-SiC", "host": "Ca", "guest": "La", "share": 0.4, "nitrogen": 0}, "what": "one periodic stack of amorphous Ca₀.₆La₀.₄O₁.₂ and 4H-SiC(0001), with two interfaces", "formula": "Ca27La18C120H24O66Si120", "method": "Quenched from the melt with the learned potential PET-MAD, and partly relaxed in r²SCAN with the channel's inner planes held. The barriers use this stack's line-up, HSE06 edges for the channel, and dielectric-dependent PBE0 edges for the vibrating glass. The channel is two mirrored halves, whose backs are capped with hydrogen and face each other across a gap.", "check_against_measurements": {"summary": "Barriers for holes were compared with 18 photoemission values from three groups, mostly of simple oxides on GaN. A change of insulator within one group's values was 0.63 eV off, against 1.03 eV for predicting no change, but among the metal oxides alone it was hardly better than predicting no change. Barriers for electrons failed the same check (1.6 eV off, no better than no change), and oxynitrides, the interface's own dipole and the other properties are unchecked.", "properties": {"barrier for holes": {"bar": "missed, with an error in a change of 0.63 eV, where 0.5 was allowed and predicting no change gives 1.03", "least_change_taken_as_resolved": "0.65 eV"}}, "failed": {"barrier for electrons": "an error in a change of 1.63 eV, against a bar of 0.50 and 1.60 for predicting no change"}}, "known_limit": "Against 12 measured cases on GaN and SiC, ten of this method's conduction edges were within about 0.8 eV, as often high as low. MgO's was about 3 eV too low, and that of an oxide of Al and Ti 1.5 eV too high. So a change in the barrier for electrons between insulators was no better than predicting none.", "caveats": ["By our own rule, a cell is partly crystallised if its cations' strongest Bragg peak is over half a perfect crystal's. Glassy ones have 0.15 to 0.4 of it, and some lie between.", "The hybrid's gaps of these glasses can miss those of real films by about 2 eV either way. Silica's is 9.9 eV against a measured 8.9 (Afanas'ev and Stesmans, 2000), and MgO's barriers on GaN are 2.3 eV for holes and 0.1 for electrons, against a measured 1.2 and 2.8 (Supardan and colleagues, 2019)."], "quench_ps": 14.1, "partly_crystallised": false, "strongest_bragg_peak_of_the_cations": 0.243, "barriers_ev": {"electrons": -1.229, "holes": 2.776}, "r2scan_gap_at_one_k_point_ev": 1.139, "largest_force_left_ev_angstrom": 0.143, "structure_from_learned_potential": {"lattice_angstrom": [[9.228, 5.328, 0.0], [-9.228, 5.328, 0.0], [0.0, 0.0, 51.469]], "sites_fractional": [["Si", 0.0012, 0.505, 0.5336], ["Si", 0.1703, 0.836, 0.5337], ["Si", 0.0028, 0.9989, 0.5339], ["Si", 0.1678, 0.3342, 0.5333], ["Si", 0.3322, 0.6653, 0.5338], ["Si", 0.337, 0.1686, 0.5345], ["Si", 0.4945, 0.4964, 0.5324], ["Si", 0.6645, 0.8322, 0.5241], ["Si", 0.502, 0.0013, 0.533], ["Si", 0.6683, 0.3316, 0.5338], ["Si", 0.8332, 0.6677, 0.5332], ["Si", 0.8308, 0.1639, 0.533], ["C", 0.1686, 0.6685, 0.5206], ["C", 0.3356, 0.0016, 0.5207], ["C", 0.167, 0.1662, 0.521], ["C", 0.3316, 0.5004, 0.52], ["C", 0.4976, 0.8322, 0.5197], ["C", 0.5021, 0.3337, 0.5206], ["C", 0.6653, 0.6645, 0.5199], ["C", 0.835, 0.999, 0.5201], ["C", 0.6675, 0.1661, 0.5201], ["C", 0.8331, 0.5015, 0.5208], ["C", 0.0006, 0.833, 0.5209], ["C", 0.9988, 0.3337, 0.5213], ["Si", 0.1667, 0.6667, 0.4841], ["Si", 0.3336, 0.0008, 0.4842], ["Si", 0.1672, 0.1665, 0.4843], ["Si", 0.3321, 0.4995, 0.4837], ["Si", 0.4983, 0.833, 0.4828], ["Si", 0.4999, 0.3326, 0.4841], ["Si", 0.6665, 0.6652, 0.4828], ["Si", 0.8348, 0.0009, 0.4829], ["Si", 0.6666, 0.1673, 0.4838], ["Si", 0.8335, 0.5002, 0.4841], ["Si", 0.0009, 0.8333, 0.4841], ["Si", 0.9997, 0.3339, 0.4843], ["C", 0.1667, 0.5, 0.4714], ["C", 0.3333, 0.8333, 0.4714], ["C", 0.1667, 1.0, 0.4714], ["C", 0.3333, 0.3333, 0.4714], ["C", 0.5, 0.6667, 0.4714], ["C", 0.5, 0.1667, 0.4714], ["C", 0.6667, 0.5, 0.4714], ["C", 0.8333, 0.8333, 0.4714], ["C", 0.6667, 1.0, 0.4714], ["C", 0.8333, 0.3333, 0.4714], ["C", 0.0, 0.6667, 0.4714], ["C", 0.0, 0.1667, 0.4714], ["Si", 0.1667, 0.5, 0.4346], ["Si", 0.3333, 0.8333, 0.4346], ["Si", 0.1667, 1.0, 0.4346], ["Si", 0.3333, 0.3333, 0.4346], ["Si", 0.5, 0.6667, 0.4346], ["Si", 0.5, 0.1667, 0.4346], ["Si", 0.6667, 0.5, 0.4346], ["Si", 0.8333, 0.8333, 0.4346], ["Si", 0.6667, 1.0, 0.4346], ["Si", 0.8333, 0.3333, 0.4346], ["Si", 0.0, 0.6667, 0.4346], ["Si", 0.0, 0.1667, 0.4346], ["C", 0.1667, 0.6667, 0.4223], ["C", 0.3333, 0.0, 0.4223], ["C", 0.1667, 0.1667, 0.4223], ["C", 0.3333, 0.5, 0.4223], ["C", 0.5, 0.8333, 0.4223], ["C", 0.5, 0.3333, 0.4223], ["C", 0.6667, 0.6667, 0.4223], ["C", 0.8333, 0.0, 0.4223], ["C", 0.6667, 0.1667, 0.4223], ["C", 0.8333, 0.5, 0.4223], ["C", 0.0, 0.8333, 0.4223], ["C", 0.0, 0.3333, 0.4223], ["Si", 0.1667, 0.6667, 0.3857], ["Si", 0.3333, 0.0, 0.3857], ["Si", 0.1667, 0.1667, 0.3857], ["Si", 0.3333, 0.5, 0.3857], ["Si", 0.5, 0.8333, 0.3857], ["Si", 0.5, 0.3333, 0.3857], ["Si", 0.6667, 0.6667, 0.3857], ["Si", 0.8333, 0.0, 0.3857], ["Si", 0.6667, 0.1667, 0.3857], ["Si", 0.8333, 0.5, 0.3857], ["Si", 0.0, 0.8333, 0.3857], ["Si", 0.0, 0.3333, 0.3857], ["C", 1.0, 0.5, 0.3736], ["C", 0.1667, 0.8333, 0.3736], ["C", 0.0, 0.0, 0.3736], ["C", 0.1667, 0.3333, 0.3736], ["C", 0.3333, 0.6667, 0.3736], ["C", 0.3333, 0.1667, 0.3736], ["C", 0.5, 0.5, 0.3736], ["C", 0.6667, 0.8333, 0.3736], ["C", 0.5, 1.0, 0.3736], ["C", 0.6667, 0.3333, 0.3736], ["C", 0.8333, 0.6667, 0.3736], ["C", 0.8333, 0.1667, 0.3736], ["Si", 1.0, 0.5, 0.3368], ["Si", 0.1667, 0.8333, 0.3368], ["Si", 0.0, 0.0, 0.3368], ["Si", 0.1667, 0.3333, 0.3368], ["Si", 0.3333, 0.6667, 0.3368], ["Si", 0.3333, 0.1667, 0.3368], ["Si", 0.5, 0.5, 0.3368], ["Si", 0.6667, 0.8333, 0.3368], ["Si", 0.5, 1.0, 0.3368], ["Si", 0.6667, 0.3333, 0.3368], ["Si", 0.8333, 0.6667, 0.3368], ["Si", 0.8333, 0.1667, 0.3368], ["C", 0.1667, 0.6667, 0.3245], ["C", 0.3333, 0.0, 0.3245], ["C", 0.1667, 0.1667, 0.3245], ["C", 0.3333, 0.5, 0.3245], ["C", 0.5, 0.8333, 0.3245], ["C", 0.5, 0.3333, 0.3245], ["C", 0.6667, 0.6667, 0.3245], ["C", 0.8333, 0.0, 0.3245], ["C", 0.6667, 0.1667, 0.3245], ["C", 0.8333, 0.5, 0.3245], ["C", 0.0, 0.8333, 0.3245], ["C", 0.0, 0.3333, 0.3245], ["H", 0.1667, 0.6667, 0.3037], ["H", 0.3333, 0.0, 0.3037], ["H", 0.1667, 0.1667, 0.3037], ["H", 0.3333, 0.5, 0.3037], ["H", 0.5, 0.8333, 0.3037], ["H", 0.5, 0.3333, 0.3037], ["H", 0.6667, 0.6667, 0.3037], ["H", 0.8333, 0.0, 0.3037], ["H", 0.6667, 0.1667, 0.3037], ["H", 0.8333, 0.5, 0.3037], ["H", 0.0, 0.8333, 0.3037], ["H", 0.0, 0.3333, 0.3037], ["Si", 0.9969, 0.4943, 0.9989], ["Si", 0.1628, 0.8318, 0.9995], ["Si", 0.0016, 0.0104, 0.0007], ["Si", 0.1714, 0.3383, 0.0009], ["Si", 0.3348, 0.6696, 0.9997], ["Si", 0.3334, 0.1668, 0.9997], ["Si", 0.5025, 0.5035, 0.999], ["Si", 0.6737, 0.8381, 0.999], ["Si", 0.4986, 0.9989, 0.9988], ["Si", 0.6646, 0.3341, 0.9995], ["Si", 0.8354, 0.6686, 0.9997], ["Si", 0.8266, 0.1647, 0.0006], ["C", 0.1641, 0.6649, 0.0114], ["C", 0.3314, 0.9983, 0.0116], ["C", 0.1704, 0.1713, 0.0127], ["C", 0.3369, 0.5043, 0.0122], ["C", 0.5027, 0.835, 0.0115], ["C", 0.4992, 0.3353, 0.0117], ["C", 0.6684, 0.6679, 0.0117], ["C", 0.8337, 0.0033, 0.013], ["C", 0.6625, 0.167, 0.0123], ["C", 0.8337, 0.5001, 0.0116], ["C", 0.9998, 0.8381, 0.0117], ["C", 0.9991, 0.3311, 0.012], ["Si", 0.1661, 0.6663, 0.0485], ["Si", 0.333, 0.9995, 0.0485], ["Si", 0.1674, 0.1675, 0.0491], ["Si", 0.3344, 0.501, 0.0489], ["Si", 0.5007, 0.8338, 0.0484], ["Si", 0.4999, 0.3338, 0.0486], ["Si", 0.6668, 0.6667, 0.0485], ["Si", 0.8331, 0.0004, 0.0492], ["Si", 0.6656, 0.1665, 0.0488], ["Si", 0.8335, 0.5, 0.0486], ["Si", 0.9999, 0.8342, 0.0487], ["Si", 0.9997, 0.333, 0.0488], ["C", 0.1667, 0.5, 0.061], ["C", 0.3333, 0.8333, 0.061], ["C", 0.1667, 1.0, 0.061], ["C", 0.3333, 0.3333, 0.061], ["C", 0.5, 0.6667, 0.061], ["C", 0.5, 0.1667, 0.061], ["C", 0.6667, 0.5, 0.061], ["C", 0.8333, 0.8333, 0.061], ["C", 0.6667, 1.0, 0.061], ["C", 0.8333, 0.3333, 0.061], ["C", 0.0, 0.6667, 0.061], ["C", 0.0, 0.1667, 0.061], ["Si", 0.1667, 0.5, 0.0978], ["Si", 0.3333, 0.8333, 0.0978], ["Si", 0.1667, 1.0, 0.0978], ["Si", 0.3333, 0.3333, 0.0978], ["Si", 0.5, 0.6667, 0.0978], ["Si", 0.5, 0.1667, 0.0978], ["Si", 0.6667, 0.5, 0.0978], ["Si", 0.8333, 0.8333, 0.0978], ["Si", 0.6667, 1.0, 0.0978], ["Si", 0.8333, 0.3333, 0.0978], ["Si", 0.0, 0.6667, 0.0978], ["Si", 0.0, 0.1667, 0.0978], ["C", 0.1667, 0.6667, 0.1101], ["C", 0.3333, 0.0, 0.1101], ["C", 0.1667, 0.1667, 0.1101], ["C", 0.3333, 0.5, 0.1101], ["C", 0.5, 0.8333, 0.1101], ["C", 0.5, 0.3333, 0.1101], ["C", 0.6667, 0.6667, 0.1101], ["C", 0.8333, 0.0, 0.1101], ["C", 0.6667, 0.1667, 0.1101], ["C", 0.8333, 0.5, 0.1101], ["C", 0.0, 0.8333, 0.1101], ["C", 0.0, 0.3333, 0.1101], ["Si", 0.1667, 0.6667, 0.1468], ["Si", 0.3333, 0.0, 0.1468], ["Si", 0.1667, 0.1667, 0.1468], ["Si", 0.3333, 0.5, 0.1468], ["Si", 0.5, 0.8333, 0.1468], ["Si", 0.5, 0.3333, 0.1468], ["Si", 0.6667, 0.6667, 0.1468], ["Si", 0.8333, 0.0, 0.1468], ["Si", 0.6667, 0.1667, 0.1468], ["Si", 0.8333, 0.5, 0.1468], ["Si", 0.0, 0.8333, 0.1468], ["Si", 0.0, 0.3333, 0.1468], ["C", 1.0, 0.5, 0.1589], ["C", 0.1667, 0.8333, 0.1589], ["C", 0.0, 0.0, 0.1589], ["C", 0.1667, 0.3333, 0.1589], ["C", 0.3333, 0.6667, 0.1589], ["C", 0.3333, 0.1667, 0.1589], ["C", 0.5, 0.5, 0.1589], ["C", 0.6667, 0.8333, 0.1589], ["C", 0.5, 1.0, 0.1589], ["C", 0.6667, 0.3333, 0.1589], ["C", 0.8333, 0.6667, 0.1589], ["C", 0.8333, 0.1667, 0.1589], ["Si", 1.0, 0.5, 0.1957], ["Si", 0.1667, 0.8333, 0.1957], ["Si", 0.0, 0.0, 0.1957], ["Si", 0.1667, 0.3333, 0.1957], ["Si", 0.3333, 0.6667, 0.1957], ["Si", 0.3333, 0.1667, 0.1957], ["Si", 0.5, 0.5, 0.1957], ["Si", 0.6667, 0.8333, 0.1957], ["Si", 0.5, 1.0, 0.1957], ["Si", 0.6667, 0.3333, 0.1957], ["Si", 0.8333, 0.6667, 0.1957], ["Si", 0.8333, 0.1667, 0.1957], ["C", 0.1667, 0.6667, 0.2079], ["C", 0.3333, 0.0, 0.2079], ["C", 0.1667, 0.1667, 0.2079], ["C", 0.3333, 0.5, 0.2079], ["C", 0.5, 0.8333, 0.2079], ["C", 0.5, 0.3333, 0.2079], ["C", 0.6667, 0.6667, 0.2079], ["C", 0.8333, 0.0, 0.2079], ["C", 0.6667, 0.1667, 0.2079], ["C", 0.8333, 0.5, 0.2079], ["C", 0.0, 0.8333, 0.2079], ["C", 0.0, 0.3333, 0.2079], ["H", 0.1667, 0.6667, 0.2287], ["H", 0.3333, 0.0, 0.2287], ["H", 0.1667, 0.1667, 0.2287], ["H", 0.3333, 0.5, 0.2287], ["H", 0.5, 0.8333, 0.2287], ["H", 0.5, 0.3333, 0.2287], ["H", 0.6667, 0.6667, 0.2287], ["H", 0.8333, 0.0, 0.2287], ["H", 0.6667, 0.1667, 0.2287], ["H", 0.8333, 0.5, 0.2287], ["H", 0.0, 0.8333, 0.2287], ["H", 0.0, 0.3333, 0.2287], ["O", 0.7707, 0.1384, 0.6784], ["O", 0.6202, 0.6515, 0.6098], ["Ca", 0.6451, 0.9076, 0.6997], ["Ca", 0.7642, 0.8617, 0.5837], ["O", 0.9384, 0.9727, 0.8583], ["Ca", 0.9103, 0.1667, 0.6418], ["O", 0.1827, 0.3483, 0.9687], ["La", 0.6844, 0.4708, 0.8139], ["O", 0.1452, 0.0352, 0.803], ["O", 0.4374, 0.2902, 0.804], ["La", 0.6259, 0.9876, 0.7733], ["Ca", 0.1238, 0.528, 0.6368], ["O", 0.5019, 0.7763, 0.7395], ["O", 0.0032, 0.5175, 0.5651], ["O", 0.3049, 0.5159, 0.8095], ["O", 0.2584, 0.3574, 0.7538], ["O", 0.8246, 0.1433, 0.5642], ["O", 0.675, 0.3254, 0.5652], ["O", 0.4787, 0.0432, 0.6245], ["Ca", 0.834, 0.2698, 0.818], ["O", 0.9083, 0.3602, 0.7401], ["O", 0.256, 0.269, 0.8635], ["O", 0.1514, 0.8406, 0.9107], ["O", 0.9019, 0.1344, 0.7922], ["O", 0.8105, 0.16, 0.9688], ["Ca", 0.3458, 0.8508, 0.5925], ["O", 0.1511, 0.8228, 0.9674], ["Ca", 0.3675, 0.5398, 0.5949], ["Ca", 0.5979, 0.7853, 0.6386], ["La", 0.1582, 0.6389, 0.9391], ["O", 0.0121, 0.3541, 0.8477], ["O", 0.3308, 0.1647, 0.9679], ["O", 0.7797, 0.0497, 0.735], ["Ca", 0.0247, 0.1979, 0.8757], ["O", 0.6559, 0.4979, 0.766], ["O", 0.4897, 0.1091, 0.7442], ["O", 0.1727, 0.8378, 0.5651], ["Ca", 0.9836, 0.3322, 0.5867], ["Ca", 0.7276, 0.7736, 0.8734], ["La", 0.9966, 0.2316, 0.9424], ["O", 0.8386, 0.3179, 0.6238], ["La", 0.9298, 0.5705, 0.7552], ["La", 0.7008, 0.2228, 0.7136], ["O", 0.4757, 0.0869, 0.9086], ["Ca", 0.1515, 0.0114, 0.8788], ["Ca", 0.3229, 0.9953, 0.943], ["O", 0.3545, 0.0367, 0.8566], ["O", 0.3569, 0.684, 0.9131], ["Ca", 0.6538, 0.1735, 0.9411], ["La", 0.3184, 0.6076, 0.7653], ["Ca", 0.6441, 0.2087, 0.652], ["La", 0.9663, 0.8717, 0.9385], ["La", 0.9072, 0.9233, 0.8133], ["La", 0.0005, 0.2125, 0.7517], ["Ca", 0.0, 0.688, 0.5901], ["Ca", 0.3324, 0.323, 0.9425], ["Ca", 0.5188, 0.7115, 0.8205], ["O", 0.0743, 0.3975, 0.9053], ["Ca", 0.6414, 0.4833, 0.5882], ["O", 0.5022, 0.7382, 0.8639], ["Ca", 0.3538, 0.8844, 0.7266], ["O", 0.007, 0.0383, 0.9692], ["O", 0.1735, 0.6869, 0.7484], ["O", 0.8192, 0.6724, 0.5649], ["La", 0.6913, 0.5094, 0.9365], ["O", 0.0761, 0.1052, 0.9139], ["O", 0.5088, 0.989, 0.5639], ["O", 0.3348, 0.6701, 0.9679], ["O", 0.6954, 0.8468, 0.968], ["La", 0.7975, 0.6291, 0.6817], ["O", 0.4559, 0.942, 0.6886], ["Ca", 0.6586, 0.1403, 0.5932], ["O", 0.754, 0.7334, 0.915], ["O", 0.7457, 0.3684, 0.9087], ["La", 0.5218, 0.269, 0.8799], ["O", 0.173, 0.3406, 0.5648], ["O", 0.6785, 0.744, 0.6782], ["O", 0.1752, 0.6571, 0.8635], ["O", 0.7266, 0.3656, 0.8512], ["O", 0.4946, 0.9988, 0.9671], ["O", 0.9238, 0.5088, 0.8011], ["O", 0.9911, 0.9929, 0.5654], ["O", 0.6918, 0.8149, 0.7866], ["La", 0.3242, 0.5092, 0.8815], ["O", 0.493, 0.5038, 0.5633], ["Ca", 0.1703, 0.1656, 0.5891], ["Ca", 0.2332, 0.2814, 0.819], ["O", 0.7657, 0.9882, 0.6172], ["O", 0.8429, 0.6702, 0.9678], ["O", 0.3571, 0.6939, 0.6281], ["O", 0.851, 0.6835, 0.7236], ["O", 0.3432, 0.6764, 0.5651], ["Ca", 0.1446, 0.5786, 0.8231], ["Ca", 0.3297, 0.8713, 0.6506], ["Ca", 0.6863, 0.7116, 0.7482], ["O", 0.1061, 0.7234, 0.6294], ["O", 0.5047, 0.5067, 0.9665], ["O", 0.7151, 0.6771, 0.8334], ["O", 0.3969, 0.8202, 0.7975], ["O", 0.3393, 0.1737, 0.5656], ["Ca", 0.5262, 0.7083, 0.9427], ["O", 0.1319, 0.3303, 0.6193], ["La", 0.4388, 0.2921, 0.7601], ["O", 0.4716, 0.4323, 0.9067], ["La", 0.3711, 0.858, 0.8822], ["La", 0.3674, 0.0296, 0.8122], ["La", 0.9404, 0.4723, 0.8778], ["O", 0.6599, 0.3365, 0.9678], ["O", 0.6109, 0.1492, 0.802], ["O", 0.6818, 0.3811, 0.6849], ["O", 0.9933, 0.476, 0.967]]}, "structure_after_r2scan": {"lattice_angstrom": [[9.228, 5.328, 0.0], [-9.228, 5.328, 0.0], [0.0, 0.0, 51.469]], "sites_fractional": [["Si", 0.0004, 0.5041, 0.5338], ["Si", 0.1679, 0.8341, 0.5341], ["Si", 0.9986, 0.9957, 0.5341], ["Si", 0.167, 0.3331, 0.533], ["Si", 0.3322, 0.6644, 0.533], ["Si", 0.3367, 0.1677, 0.5346], ["Si", 0.493, 0.4959, 0.5319], ["Si", 0.6633, 0.8317, 0.5234], ["Si", 0.5011, 0.9999, 0.5321], ["Si", 0.6674, 0.3302, 0.5337], ["Si", 0.8315, 0.6653, 0.5335], ["Si", 0.828, 0.1618, 0.5328], ["C", 0.1673, 0.6677, 0.5209], ["C", 0.3334, 0.9998, 0.5211], ["C", 0.1653, 0.1642, 0.5215], ["C", 0.3302, 0.4988, 0.5197], ["C", 0.4968, 0.8313, 0.5192], ["C", 0.5013, 0.3329, 0.5207], ["C", 0.6648, 0.6643, 0.5202], ["C", 0.8337, 0.9982, 0.52], ["C", 0.666, 0.1653, 0.5199], ["C", 0.8323, 0.5001, 0.5211], ["C", 0.999, 0.8312, 0.5213], ["C", 0.9976, 0.3326, 0.5217], ["Si", 0.1664, 0.6665, 0.4841], ["Si", 0.3331, 0.0004, 0.4842], ["Si", 0.1669, 0.1658, 0.4844], ["Si", 0.3317, 0.499, 0.4835], ["Si", 0.4982, 0.8328, 0.4824], ["Si", 0.4997, 0.3323, 0.4841], ["Si", 0.6666, 0.6653, 0.4826], ["Si", 0.8345, 0.0007, 0.4827], ["Si", 0.6665, 0.1673, 0.4837], ["Si", 0.8336, 0.5002, 0.4842], ["Si", 0.0007, 0.8329, 0.4843], ["Si", 0.9994, 0.3339, 0.4844], ["C", 0.1667, 0.5, 0.4714], ["C", 0.3333, 0.8333, 0.4714], ["C", 0.1667, 1.0, 0.4714], ["C", 0.3333, 0.3333, 0.4714], ["C", 0.5, 0.6667, 0.4714], ["C", 0.5, 0.1667, 0.4714], ["C", 0.6667, 0.5, 0.4714], ["C", 0.8333, 0.8333, 0.4714], ["C", 0.6667, 1.0, 0.4714], ["C", 0.8333, 0.3333, 0.4714], ["C", 0.0, 0.6667, 0.4714], ["C", 0.0, 0.1667, 0.4714], ["Si", 0.1667, 0.5, 0.4346], ["Si", 0.3333, 0.8333, 0.4346], ["Si", 0.1667, 1.0, 0.4346], ["Si", 0.3333, 0.3333, 0.4346], ["Si", 0.5, 0.6667, 0.4346], ["Si", 0.5, 0.1667, 0.4346], ["Si", 0.6667, 0.5, 0.4346], ["Si", 0.8333, 0.8333, 0.4346], ["Si", 0.6667, 1.0, 0.4346], ["Si", 0.8333, 0.3333, 0.4346], ["Si", 0.0, 0.6667, 0.4346], ["Si", 0.0, 0.1667, 0.4346], ["C", 0.1667, 0.6667, 0.4223], ["C", 0.3333, 0.0, 0.4223], ["C", 0.1667, 0.1667, 0.4223], ["C", 0.3333, 0.5, 0.4223], ["C", 0.5, 0.8333, 0.4223], ["C", 0.5, 0.3333, 0.4223], ["C", 0.6667, 0.6667, 0.4223], ["C", 0.8333, 0.0, 0.4223], ["C", 0.6667, 0.1667, 0.4223], ["C", 0.8333, 0.5, 0.4223], ["C", 0.0, 0.8333, 0.4223], ["C", 0.0, 0.3333, 0.4223], ["Si", 0.1667, 0.6667, 0.3857], ["Si", 0.3333, 0.0, 0.3857], ["Si", 0.1667, 0.1667, 0.3857], ["Si", 0.3333, 0.5, 0.3857], ["Si", 0.5, 0.8333, 0.3857], ["Si", 0.5, 0.3333, 0.3857], ["Si", 0.6667, 0.6667, 0.3857], ["Si", 0.8333, 0.0, 0.3857], ["Si", 0.6667, 0.1667, 0.3857], ["Si", 0.8333, 0.5, 0.3857], ["Si", 0.0, 0.8333, 0.3857], ["Si", 0.0, 0.3333, 0.3857], ["C", 1.0, 0.5, 0.3736], ["C", 0.1667, 0.8333, 0.3736], ["C", 0.0, 0.0, 0.3736], ["C", 0.1667, 0.3333, 0.3736], ["C", 0.3333, 0.6667, 0.3736], ["C", 0.3333, 0.1667, 0.3736], ["C", 0.5, 0.5, 0.3736], ["C", 0.6667, 0.8333, 0.3736], ["C", 0.5, 1.0, 0.3736], ["C", 0.6667, 0.3333, 0.3736], ["C", 0.8333, 0.6667, 0.3736], ["C", 0.8333, 0.1667, 0.3736], ["Si", 1.0, 0.5, 0.3368], ["Si", 0.1667, 0.8333, 0.3368], ["Si", 0.0, 0.0, 0.3368], ["Si", 0.1667, 0.3333, 0.3368], ["Si", 0.3333, 0.6667, 0.3368], ["Si", 0.3333, 0.1667, 0.3368], ["Si", 0.5, 0.5, 0.3368], ["Si", 0.6667, 0.8333, 0.3368], ["Si", 0.5, 1.0, 0.3368], ["Si", 0.6667, 0.3333, 0.3368], ["Si", 0.8333, 0.6667, 0.3368], ["Si", 0.8333, 0.1667, 0.3368], ["C", 0.1667, 0.6667, 0.3245], ["C", 0.3333, 0.0, 0.3245], ["C", 0.1667, 0.1667, 0.3245], ["C", 0.3333, 0.5, 0.3245], ["C", 0.5, 0.8333, 0.3245], ["C", 0.5, 0.3333, 0.3245], ["C", 0.6667, 0.6667, 0.3245], ["C", 0.8333, 0.0, 0.3245], ["C", 0.6667, 0.1667, 0.3245], ["C", 0.8333, 0.5, 0.3245], ["C", 0.0, 0.8333, 0.3245], ["C", 0.0, 0.3333, 0.3245], ["H", 0.1667, 0.6667, 0.3037], ["H", 0.3333, 0.0, 0.3037], ["H", 0.1667, 0.1667, 0.3037], ["H", 0.3333, 0.5, 0.3037], ["H", 0.5, 0.8333, 0.3037], ["H", 0.5, 0.3333, 0.3037], ["H", 0.6667, 0.6667, 0.3037], ["H", 0.8333, 0.0, 0.3037], ["H", 0.6667, 0.1667, 0.3037], ["H", 0.8333, 0.5, 0.3037], ["H", 0.0, 0.8333, 0.3037], ["H", 0.0, 0.3333, 0.3037], ["Si", 0.9963, 0.4948, 0.9994], ["Si", 0.1644, 0.8306, 0.9995], ["Si", 0.0017, 0.0071, 0.0004], ["Si", 0.17, 0.337, 0.0006], ["Si", 0.3356, 0.6689, 0.0003], ["Si", 0.3335, 0.1649, 0.9997], ["Si", 0.5029, 0.5026, 0.9994], ["Si", 0.6741, 0.8384, 0.9993], ["Si", 0.501, 0.9985, 0.9993], ["Si", 0.665, 0.3332, 0.9999], ["Si", 0.8352, 0.6679, 0.9998], ["Si", 0.8304, 0.1655, 0.0009], ["C", 0.165, 0.6645, 0.0115], ["C", 0.3326, 0.9976, 0.0115], ["C", 0.1699, 0.17, 0.0123], ["C", 0.3364, 0.5026, 0.012], ["C", 0.5032, 0.8344, 0.0118], ["C", 0.4991, 0.3339, 0.0117], ["C", 0.6687, 0.6678, 0.0117], ["C", 0.8353, 0.0029, 0.0129], ["C", 0.665, 0.1671, 0.0122], ["C", 0.8331, 0.4999, 0.0118], ["C", 0.0009, 0.8366, 0.0115], ["C", 0.0003, 0.3321, 0.0121], ["Si", 0.1661, 0.6662, 0.0486], ["Si", 0.3331, 0.9993, 0.0485], ["Si", 0.1673, 0.1673, 0.0489], ["Si", 0.3342, 0.5004, 0.0488], ["Si", 0.5008, 0.8336, 0.0486], ["Si", 0.4997, 0.3335, 0.0486], ["Si", 0.6668, 0.6666, 0.0486], ["Si", 0.8335, 0.0003, 0.0491], ["Si", 0.666, 0.1665, 0.0488], ["Si", 0.8332, 0.4998, 0.0487], ["Si", 0.0001, 0.834, 0.0486], ["Si", 1.0, 0.333, 0.0489], ["C", 0.1667, 0.5, 0.061], ["C", 0.3333, 0.8333, 0.061], ["C", 0.1667, 1.0, 0.061], ["C", 0.3333, 0.3333, 0.061], ["C", 0.5, 0.6667, 0.061], ["C", 0.5, 0.1667, 0.061], ["C", 0.6667, 0.5, 0.061], ["C", 0.8333, 0.8333, 0.061], ["C", 0.6667, 1.0, 0.061], ["C", 0.8333, 0.3333, 0.061], ["C", 0.0, 0.6667, 0.061], ["C", 0.0, 0.1667, 0.061], ["Si", 0.1667, 0.5, 0.0978], ["Si", 0.3333, 0.8333, 0.0978], ["Si", 0.1667, 1.0, 0.0978], ["Si", 0.3333, 0.3333, 0.0978], ["Si", 0.5, 0.6667, 0.0978], ["Si", 0.5, 0.1667, 0.0978], ["Si", 0.6667, 0.5, 0.0978], ["Si", 0.8333, 0.8333, 0.0978], ["Si", 0.6667, 1.0, 0.0978], ["Si", 0.8333, 0.3333, 0.0978], ["Si", 0.0, 0.6667, 0.0978], ["Si", 0.0, 0.1667, 0.0978], ["C", 0.1667, 0.6667, 0.1101], ["C", 0.3333, 0.0, 0.1101], ["C", 0.1667, 0.1667, 0.1101], ["C", 0.3333, 0.5, 0.1101], ["C", 0.5, 0.8333, 0.1101], ["C", 0.5, 0.3333, 0.1101], ["C", 0.6667, 0.6667, 0.1101], ["C", 0.8333, 0.0, 0.1101], ["C", 0.6667, 0.1667, 0.1101], ["C", 0.8333, 0.5, 0.1101], ["C", 0.0, 0.8333, 0.1101], ["C", 0.0, 0.3333, 0.1101], ["Si", 0.1667, 0.6667, 0.1468], ["Si", 0.3333, 0.0, 0.1468], ["Si", 0.1667, 0.1667, 0.1468], ["Si", 0.3333, 0.5, 0.1468], ["Si", 0.5, 0.8333, 0.1468], ["Si", 0.5, 0.3333, 0.1468], ["Si", 0.6667, 0.6667, 0.1468], ["Si", 0.8333, 0.0, 0.1468], ["Si", 0.6667, 0.1667, 0.1468], ["Si", 0.8333, 0.5, 0.1468], ["Si", 0.0, 0.8333, 0.1468], ["Si", 0.0, 0.3333, 0.1468], ["C", 1.0, 0.5, 0.1589], ["C", 0.1667, 0.8333, 0.1589], ["C", 0.0, 0.0, 0.1589], ["C", 0.1667, 0.3333, 0.1589], ["C", 0.3333, 0.6667, 0.1589], ["C", 0.3333, 0.1667, 0.1589], ["C", 0.5, 0.5, 0.1589], ["C", 0.6667, 0.8333, 0.1589], ["C", 0.5, 1.0, 0.1589], ["C", 0.6667, 0.3333, 0.1589], ["C", 0.8333, 0.6667, 0.1589], ["C", 0.8333, 0.1667, 0.1589], ["Si", 1.0, 0.5, 0.1957], ["Si", 0.1667, 0.8333, 0.1957], ["Si", 0.0, 0.0, 0.1957], ["Si", 0.1667, 0.3333, 0.1957], ["Si", 0.3333, 0.6667, 0.1957], ["Si", 0.3333, 0.1667, 0.1957], ["Si", 0.5, 0.5, 0.1957], ["Si", 0.6667, 0.8333, 0.1957], ["Si", 0.5, 1.0, 0.1957], ["Si", 0.6667, 0.3333, 0.1957], ["Si", 0.8333, 0.6667, 0.1957], ["Si", 0.8333, 0.1667, 0.1957], ["C", 0.1667, 0.6667, 0.2079], ["C", 0.3333, 0.0, 0.2079], ["C", 0.1667, 0.1667, 0.2079], ["C", 0.3333, 0.5, 0.2079], ["C", 0.5, 0.8333, 0.2079], ["C", 0.5, 0.3333, 0.2079], ["C", 0.6667, 0.6667, 0.2079], ["C", 0.8333, 0.0, 0.2079], ["C", 0.6667, 0.1667, 0.2079], ["C", 0.8333, 0.5, 0.2079], ["C", 0.0, 0.8333, 0.2079], ["C", 0.0, 0.3333, 0.2079], ["H", 0.1667, 0.6667, 0.2287], ["H", 0.3333, 0.0, 0.2287], ["H", 0.1667, 0.1667, 0.2287], ["H", 0.3333, 0.5, 0.2287], ["H", 0.5, 0.8333, 0.2287], ["H", 0.5, 0.3333, 0.2287], ["H", 0.6667, 0.6667, 0.2287], ["H", 0.8333, 0.0, 0.2287], ["H", 0.6667, 0.1667, 0.2287], ["H", 0.8333, 0.5, 0.2287], ["H", 0.0, 0.8333, 0.2287], ["H", 0.0, 0.3333, 0.2287], ["O", 0.7716, 0.1204, 0.6766], ["O", 0.5951, 0.6329, 0.6102], ["Ca", 0.661, 0.8914, 0.6971], ["Ca", 0.7442, 0.8429, 0.5833], ["O", 0.9466, 0.966, 0.8563], ["Ca", 0.8968, 0.1364, 0.6389], ["O", 0.1777, 0.3452, 0.9681], ["La", 0.7071, 0.4676, 0.812], ["O", 0.1675, 0.0176, 0.8033], ["O", 0.4621, 0.2818, 0.8026], ["La", 0.6473, 0.9737, 0.7706], ["Ca", 0.0831, 0.4951, 0.6377], ["O", 0.5259, 0.7621, 0.7377], ["O", 0.0023, 0.5167, 0.5657], ["O", 0.3219, 0.5048, 0.8079], ["O", 0.2862, 0.337, 0.7529], ["O", 0.819, 0.1396, 0.5641], ["O", 0.6744, 0.3235, 0.5652], ["O", 0.4612, 0.0318, 0.6249], ["Ca", 0.8518, 0.263, 0.8156], ["O", 0.9494, 0.3545, 0.739], ["O", 0.2664, 0.2575, 0.8617], ["O", 0.1694, 0.8321, 0.9105], ["O", 0.9219, 0.1225, 0.7916], ["O", 0.8225, 0.1641, 0.9689], ["Ca", 0.3494, 0.8468, 0.5902], ["O", 0.156, 0.8202, 0.9671], ["Ca", 0.3501, 0.5278, 0.5934], ["Ca", 0.5732, 0.7633, 0.6394], ["La", 0.1591, 0.6245, 0.94], ["O", 0.0249, 0.3511, 0.8463], ["O", 0.3307, 0.1591, 0.9677], ["O", 0.808, 0.0388, 0.7325], ["Ca", 0.0366, 0.1908, 0.8737], ["O", 0.6794, 0.486, 0.7632], ["O", 0.5211, 0.0928, 0.7392], ["O", 0.1659, 0.8327, 0.5661], ["Ca", 0.9805, 0.3247, 0.5854], ["Ca", 0.7428, 0.7663, 0.8723], ["La", 0.9973, 0.2101, 0.9413], ["O", 0.837, 0.3036, 0.6231], ["La", 0.96, 0.5661, 0.7527], ["La", 0.7424, 0.2257, 0.712], ["O", 0.4935, 0.0721, 0.9085], ["Ca", 0.163, 0.0039, 0.877], ["Ca", 0.3339, 0.9919, 0.9433], ["O", 0.3756, 0.0304, 0.8563], ["O", 0.3595, 0.6651, 0.9128], ["Ca", 0.6638, 0.1727, 0.9424], ["La", 0.3438, 0.5895, 0.7635], ["Ca", 0.6441, 0.197, 0.651], ["La", 0.9826, 0.8633, 0.9382], ["La", 0.9256, 0.9139, 0.8121], ["La", 0.0244, 0.1972, 0.751], ["Ca", 0.9915, 0.6797, 0.5904], ["Ca", 0.336, 0.322, 0.9437], ["Ca", 0.5351, 0.7011, 0.8195], ["O", 0.0809, 0.382, 0.9037], ["Ca", 0.626, 0.471, 0.5877], ["O", 0.5106, 0.721, 0.863], ["Ca", 0.3732, 0.8599, 0.7234], ["O", 0.008, 0.0289, 0.9685], ["O", 0.2049, 0.6775, 0.7485], ["O", 0.815, 0.665, 0.5656], ["La", 0.6946, 0.5052, 0.9368], ["O", 0.082, 0.0896, 0.9121], ["O", 0.5094, 0.9862, 0.5631], ["O", 0.3375, 0.6699, 0.9683], ["O", 0.6937, 0.849, 0.9682], ["La", 0.8388, 0.6316, 0.6765], ["O", 0.4447, 0.8692, 0.6838], ["Ca", 0.6504, 0.1366, 0.5921], ["O", 0.7754, 0.7255, 0.9133], ["O", 0.7563, 0.367, 0.9081], ["La", 0.5402, 0.2568, 0.8801], ["O", 0.1725, 0.3387, 0.5648], ["O", 0.7094, 0.7437, 0.6745], ["O", 0.1743, 0.6624, 0.8604], ["O", 0.7371, 0.3541, 0.8495], ["O", 0.5022, 0.9986, 0.9675], ["O", 0.9419, 0.5019, 0.7992], ["O", 0.9805, 0.9863, 0.5658], ["O", 0.7128, 0.7988, 0.7845], ["La", 0.3406, 0.4941, 0.882], ["O", 0.4905, 0.5056, 0.5629], ["Ca", 0.1658, 0.1579, 0.588], ["Ca", 0.2576, 0.27, 0.817], ["O", 0.7299, 0.9622, 0.6165], ["O", 0.8421, 0.6698, 0.9677], ["O", 0.3087, 0.6738, 0.6247], ["O", 0.8925, 0.6834, 0.7223], ["O", 0.3459, 0.6762, 0.5643], ["Ca", 0.1595, 0.5689, 0.8217], ["Ca", 0.3058, 0.8466, 0.6501], ["Ca", 0.7165, 0.7024, 0.7449], ["O", 0.0311, 0.6793, 0.6442], ["O", 0.5061, 0.5058, 0.9667], ["O", 0.7367, 0.6709, 0.8326], ["O", 0.4279, 0.8161, 0.7969], ["O", 0.3422, 0.174, 0.5659], ["Ca", 0.5273, 0.7065, 0.9441], ["O", 0.1146, 0.3045, 0.6195], ["La", 0.4697, 0.2744, 0.7583], ["O", 0.4762, 0.4142, 0.907], ["La", 0.3738, 0.8422, 0.8827], ["La", 0.3914, 0.0176, 0.812], ["La", 0.9539, 0.4672, 0.8765], ["O", 0.659, 0.3334, 0.9679], ["O", 0.6308, 0.1403, 0.7982], ["O", 0.7183, 0.3786, 0.6832], ["O", 0.9895, 0.4799, 0.9675]]}, "definitions": "The barrier for holes is the channel's valence edge less the insulator's, and that for electrons is the insulator's conduction edge less the channel's. By our own rule, the glass's valence edge passes over one filled level for every 20 anions, which in oxides usually puts it 0.2 to 0.7 eV under the highest, and with nitrogen can put it further. Its conduction edge passes over up to as many empty levels that are spread over fewer than ten atoms.", "run_times": ["r²SCAN and HSE06 on the channel's crystal (8 atoms): 8 s on 16 vCPUs (Intel Xeon).", "melt, quench and vibrations of the glass with PET-MAD, 6 runs (99 atoms): 1,885 to 1,964 s each on 4 vCPUs (AMD EPYC).", "r²SCAN relaxation of the glass in the DFT code, 6 runs (99 atoms): 185 to 927 s each on 16 vCPUs (AMD EPYC, Intel Xeon).", "levels of the glass in the DFT code, once with HSE06 and twice with dielectric-dependent PBE0, 6 runs (99 atoms): 221 to 698 s each on 16 vCPUs (AMD EPYC).", "melt and quench of the insulator on the channel with PET-MAD, 10 runs (279 atoms): 1,130 to 1,645 s each on 16 vCPUs (AMD EPYC, Intel Xeon).", "r²SCAN relaxation of the stack in the DFT code, 10 runs (375 atoms): 328 to 1,493 s each on 16 vCPUs (Intel Xeon)."]}